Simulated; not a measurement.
{"formula": "CrF5", "space_group": "C2/c", "property": "electric field gradients and quadrupole couplings", "method": {"name": "r²SCAN+U+rVV10 (U = 1 eV on Cr)", "program": "dft", "known_error": "In our tests on 74 crystals, none a known magnet or with a U, 83 quadrupole couplings lay typically 10% from the measured ones, but small ones can be far off, and in four salts with nearly degenerate d orbitals Fe's Mössbauer splittings were mostly 1.6 to 3 times too large."}, "notes": ["The gradients are for atoms at rest. Vzz is the tensor's principal value of largest size. A coupling is the size of eQVzz/h, for the isotope's tabulated quadrupole moment Q (Stone, IAEA, INDC(NDS)-0833, 2021). A site's number counts its element's sites in the structure's order.", "The gradients are those of the magnetic state, whose order, uneven filling of the orbitals or slight distortion can give a site a gradient or an asymmetry that the structure's symmetry forbids. Where it makes a site's atoms differ, the largest is given. An NQR line leaves out the hyperfine field of that order, which would split it.", "The remaining notes are on the crystal's structure and ground state.", "In our tests on five chlorides and bromides, the gap in r²SCAN with a U was up to 1.5 eV too narrow. We have tested no fluoride, whose gap may be several eV too narrow.", "r²SCAN+U+rVV10 can choose the wrong magnetic order, or give one to a crystal that really has none."], "caution": "The crystal's structure or ground state is in some doubt; see the notes after the results.", "values": {"sites": {"Cr": {"Vzz_1e21_V_per_m2": -12.0, "asymmetry": 0.25, "Vzz_axis": "at 51° to its shortest bond (to F)", "isotope": "53Cr", "quadrupole_coupling_size_MHz": 43.4, "highest_NQR_line_MHz": 21.9}, "F1": {"Vzz_1e21_V_per_m2": 15.0, "asymmetry": 0.27}, "F2": {"Vzz_1e21_V_per_m2": 7.62, "asymmetry": 0.23}, "F3": {"Vzz_1e21_V_per_m2": 7.05, "asymmetry": 0.62}}}, "structure": {"cell": {"a": 9.223, "b": 4.767, "c": 6.982, "beta": 112.02}, "sites": [["Cr", "4a", 0, 0, 0], ["F", "4e", 0, 0.1537, 0.25], ["F", "8f", 0.0924, 0.2985, 0.9626], ["F", "8f", 0.181, 0.1454, 0.6306]], "relaxed_in": "r²SCAN+U+rVV10 (U = 1 eV on Cr)", "starting_structure": "a calculated one from the Materials Project"}, "ground_state": {"method": "r²SCAN+U+rVV10", "program": "dft", "energy_above_hull_meV_per_atom": 53, "magnetic_order": "ferromagnetic"}, "notes_on_the_results": {"notes": ["By Löwdin's projections, Cr's d orbitals hold 3.94 electrons, and dxy + dx²−y² − (dxz + dyz)/2 − dz² is −0.28, with z along the axis of Vzz. These counts move charge from anions to cations, so they compare only between sites with like neighbours, and to about 0.03 electron. A positive imbalance makes Vzz more positive, but uneven p orbitals, which aren't counted, often outweigh it.", "The remaining notes are on the crystal's structure and ground state.", "The crystal's relaxation moved far from the starting structure.", "The crystal lies 53 meV per atom above another structure of this formula, one from the Materials Project in space group Pbcm.", "The electrons with a U may settle in several states, and this is the lowest that a search found in this cell."]}, "run_times": {"this_property": ["r²SCAN+U+rVV10 single point with electric field gradients (12 atoms, 320 k-points, spin-polarised): 21 s on 16 vCPUs (Intel Xeon).", "r²SCAN+U+rVV10 single point (12 atoms, 320 k-points, spin-polarised): 12 s on 16 vCPUs (AMD EPYC).", "Together these used 8.8 vCPU-minutes."]}}